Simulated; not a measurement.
{"formula": "CaHfIr2Al", "space_group": "I-4m2", "property": "plasma frequency and Fermi velocity", "method": {"name": "r²SCAN", "program": "The DFT code and BoltzTraP2 26.3.1", "known_error": "In our tests on 28 metals, its plasma frequencies missed the measured ones by 13% in the median and were mostly too high, most of all in the magnets Fe and FeSn, at 1.7 and 2.6 times the measured."}, "notes": ["BoltzTraP2 interpolated the bands from 187 irreducible k-points. The sums over the Fermi surface are at 300 K, without spin–orbit coupling. The plasma frequency is Drude's, unscreened. All electrons are taken to have one mean free path λ, which isn't calculated. Correlations that make electrons heavier are left out."], "values": {"plasma_frequency_eV": 3.71, "rms_fermi_velocity_1e5_m_per_s": 4.86, "resistivity_times_mean_free_path_1e-16_ohm_m2": 18.4, "lowest_plasma_frequency_eV": 3.51, "highest_plasma_frequency_eV": 4.09, "resistivity_times_mean_free_path_along_best_axis_1e-16_ohm_m2": 14.8, "resistivity_times_mean_free_path_along_worst_axis_1e-16_ohm_m2": 21.1}, "structure": {"cell": {"a": 4.192, "c": 11.362}, "sites": [["Ca", "2a", 0, 0, 0], ["Hf", "2c", 0, 0.5, 0.25], ["Ir", "4e", 0, 0, 0.3872], ["Al", "2d", 0, 0.5, 0.75]], "relaxed_in": "r²SCAN", "starting_structure": "a calculated one from the Alexandria database"}, "ground_state": {"method": "r²SCAN", "program": "dft", "energy_above_hull_meV_per_atom": 31, "magnetic_order": "none"}, "notes_on_the_results": {"notes": ["The plasma frequency is 3.51 eV in the ab plane and 4.09 along c, with a root mean square of 3.71. On their own k-mesh, these sums have 0.45 states per eV and atom at the Fermi level.", "The resistivity times λ is 21.1 × 10⁻¹⁶ Ω m² in the ab plane and 14.8 along c, with a harmonic mean of 18.4."]}, "run_times": {"this_property": ["r²SCAN single point with band energies, 3 runs (5 atoms, 512 k-points): from 13 s (bands at 87 k-points) to 26 s (bands at 320 k-points) on 4 vCPUs (AMD EPYC), summing to 57 s.", "BoltzTraP2, band interpolation and Boltzmann transport, 2 runs (5 atoms, 4 bands): 5 s (87 irreducible k-points) and 5 s (187 irreducible k-points) on 4 vCPUs (AMD EPYC).", "Together these used 4.5 vCPU-minutes."]}}